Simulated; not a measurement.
{"formula": "Co3O4", "space_group": "Fd-3m", "property": "the optical frequencies, with the atoms that move in each", "method": {"name": "lattice dynamics at Γ, starting from the crystal as relaxed in rev-vdW-DF2", "program": "VASP 6.6.1", "run_in": "rev-vdW-DF2", "as_run": ["VASP calculated the vibrations at Γ from displacements in rev-vdW-DF2, for the relaxed crystal, in its magnetic order."], "in_general": "The harmonic frequencies at the zone centre of the primitive cell are calculated in the ground state's own method and magnetic order, for a metal or an insulator. They leave out the longitudinal shift, anharmonicity and the rest of the zone, so they can't show that a crystal is stable. Against 15 or more crystals' measurements, r²SCAN's and HSE06's highest frequency was typically 2 or 3% off, more if soft. Our DFT code gives the force constants, or VASP the forces on displaced atoms, from which our own scripts take them. The scripts impose the crystal's symmetry and the acoustic sum rule, and find the modes."}, "notes": ["VASP calculated the vibrations at Γ from displacements in rev-vdW-DF2, for the relaxed crystal, in its magnetic order."], "structure": {"origin_choice": 2, "cell": {"a": 8.056}, "sites": [["Co", "8a", 0.125, 0.125, 0.125], ["Co", "16d", 0.5, 0.5, 0.5], ["O", "32e", 0.2626, 0.2626, 0.2626]], "relaxed_in": "rev-vdW-DF2", "starting_structure": "a measured one from the Crystallography Open Database"}, "values": {"lowest_optical_vibration_at_Γ_in_cm⁻¹": 182, "highest_vibration_at_Γ_without_the_longitudinal_shift_in_cm⁻¹": 629}, "notes_on_the_results": {"notes": ["Optical vibrations at Γ in cm⁻¹, each with the element that has the largest share of its kinetic energy: 182 (×3, 92% Co), 213 (×3, 87% Co), 226 (×3, 80% Co), 342 (×2, 97% Co), 367 (×3, 93% Co), 428 (×3, 100% O), 450 (100% Co), 458 (×2, 100% O), 488 (×3, 95% O), 497 (×3, 80% O), 516 (×2, 97% O), 530 (×3, 66% O), 572 (×3, 97% O), 600 (×3, 88% O), 629 (100% O), 629 (100% O). In a polar crystal these are the transverse frequencies.", "Each element's frequency in cm⁻¹, if one of its atoms moved in every primitive cell, all in step, with the other atoms held, as a root mean square over sites and directions: Co 315 and O 504. The root mean square of all the frequencies at Γ, with the three acoustic ones as zero, is 433 cm⁻¹."]}, "run_times": {"this_calculation": ["VASP, rev-vdW-DF2 forces in one displaced cell for Γ phonons, 6 runs (14 atoms, 7×7×7 k-mesh, spin-polarised): 8.6 to 13 min each on 16 vCPUs (AMD EPYC), summing to 63 min."]}}